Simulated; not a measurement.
{"formula": "BeSe", "space_group": "F-43m", "property": "core-level binding energy in X-ray photoemission", "of": {"line": "Be 1s"}, "method": {"name": "HSE06 without the valence electrons' spin–orbit coupling, with a core electron taken out of one atom in a supercell of 32 atoms, and the valence electrons relaxed (ΔSCF)", "program": "dft", "known_error": "In our tests without moments, this calculation in HSE06 missed 25 measured lines of B to Ti by 0.45 eV on average, mostly on the low side."}, "notes": ["The hole leaves the supercell charged. The DFT code adds 0.46 eV for its periodic images, with the electrons' permittivity of 5.6 that it gives in r²SCAN.", "Counted from the valence band's top, an energy tells as much of that top as of the atom's charge, and a spectrum that is counted from the Fermi level would lie higher.", "The energies are the calculation's own, with no measured line to set their scale. In the supercell, the DFT code's search for a lower state of the electrons was off. Satellites, vibrations and surfaces are left out.", "The remaining notes are on the crystal's structure and ground state.", "The gap in r²SCAN is typically 20 to 30% too narrow, by our tests."], "values": {"binding_energy_from_the_valence_band_top_eV": 111.74, "counted_from": "the valence band's top"}, "structure": {"cell": {"a": 5.162}, "sites": [["Be", "4a", 0, 0, 0], ["Se", "4c", 0.25, 0.25, 0.25]], "relaxed_in": "r²SCAN", "starting_structure": "a calculated one from the Materials Project"}, "ground_state": {"method": "r²SCAN", "program": "dft", "energy_above_hull_meV_per_atom": 0, "magnetic_order": "none"}, "notes_on_the_results": {"notes": ["The same calculation in plain r²SCAN gives 112.41 eV. Part of that difference is the core's own, and alike in all of the element's crystals."]}, "run_times": {"this_property": ["HSE06 single point (2 atoms, 128 k-points): 6 s on 16 vCPUs (AMD EPYC).", "r²SCAN DFPT permittivity and Born charges with their ground state (2 atoms, 7×7×7 k-mesh, 7×7×7 k-mesh for the density and further k-points of its own for the field's response): 14 s on 4 vCPUs (Intel Xeon).", "pydefect, image-charge correction: 1 s on 4 vCPUs (Intel Xeon).", "HSE06 ΔSCF core-level binding energy from a ground state and a spin-polarised core-hole run (32 atoms, 2×2×2 k-mesh): 86 s on 16 vCPUs (AMD EPYC).", "r²SCAN single point (2 atoms, 128 k-points): 5 s on 4 vCPUs (Intel Xeon).", "r²SCAN ΔSCF core-level binding energy from a ground state and a spin-polarised core-hole run (32 atoms, 2×2×2 k-mesh): 14 s on 16 vCPUs (AMD EPYC).", "Together these used 30 vCPU-minutes."]}}